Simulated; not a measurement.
{"formula": "SrZr4(AsO4)6", "space_group": "R-3", "property": "point defect", "of": {"defect": "Si on As's site"}, "method": {"name": "r²SCAN supercell at one k-point, searched from several starting structures in PBEsol, corrected for its size, and set against HSE06's band edges", "program": "VASP 6.6.1, with our DFT code for the band edges and the permittivity, and pydefect 0.10.1 for the correction", "known_error": "Twenty-four acceptors' levels were 0.26 eV from measured ones on average, and mostly too deep; formation energies were 0.5 eV off for Schottky and Frenkel pairs, nearly all in halides, and a like calculation of neutral oxygen vacancies was 0.8 eV off."}, "notes": ["Charges from +1 to −1 were calculated, in a supercell of 105 atoms whose images lie 9.6 Å apart. There, at one mean-value k-point, away from Γ, VASP relaxed ten defect structures with PBEsol, and then, with r²SCAN, the best at each charge that the defect held. A relaxation stops, often at its first step in the second functional, once it is predicted to gain under 4 meV more in the first or 8 meV in the second, and that gain is counted. One that runs out of steps may have up to 50 meV left. The size correction (after Kumagai and Oba) uses a static permittivity of 9.4 to 12.5 by axis.", "Each charge's spin was chosen at a k-point that splits degenerate levels, and in PBEsol unless another came close there, so a higher one may be the true one. Only the nearest neighbours are listed, so longer bonds may be left out. HSE06 often makes so wide a gap too narrow, by a few tenths of an eV or, in the widest, by over 2 eV, so levels may lie further from one edge or both than is given, and one just inside the true gap may be missed. The edges' error also passes into the formation energies of charged states, and of those with a shallow or localised carrier.", "The remaining notes are on the crystal's structure and ground state.", "The gap in r²SCAN is typically 20 to 30% too narrow, by our tests."], "caution": "Some of these results are doubtful; see the notes after them.", "structure": {"cell": {"a": 8.992, "c": 24.056}, "sites": [["Sr", "3a", 0, 0, 0], ["Zr", "6c", 0, 0, 0.1469], ["Zr", "6c", 0, 0, 0.3561], ["As", "18f", 0.0073, 0.287, 0.7477], ["O", "18f", 0.0131, 0.1811, 0.0862], ["O", "18f", 0.0019, 0.8111, 0.192], ["O", "18f", 0.0727, 0.2191, 0.4016], ["O", "18f", 0.0805, 0.216, 0.696]], "relaxed_in": "r²SCAN", "starting_structure": "a calculated one from the Materials Project"}, "values": {"host_band_gap_eV": 6.4, "stable_charges": [0, -1], "further_charges_may_be_stable": true, "transition_levels": [{"charges": "0/-1", "above_valence_band_eV": 1.47, "below_conduction_band_eV": 4.94}], "formation_energy_with_fermi_level_at_valence_band_top_eV": {"0": 2.42, "-1": 3.88}, "formation_energy_with_fermi_level_in_mid_gap_eV": 0.68, "growth_for_these_energies": {"favours_the_defect": "most", "chemical_potentials_from_elements_at_0_K_eV": {"Si": -7.11, "As": -2.06}, "in_equilibrium_with": ["O₂ gas at 1000 K and 1 bar", "solid SrAs₂O₆ from the Materials Project", "solid ZrSiO₄ from the Materials Project"]}, "unpaired_electrons": {"0": 1, "-1": 0}, "capture_of_a_carrier": {"charge_before": 0, "captures": "electron", "zero_phonon_line_eV": 4.94, "relaxation_energy_eV": 1.14, "mean_phonon_energy_meV": 70, "huang_rhys_factor": 16.1, "classical_barrier_to_nonradiative_capture_eV": 3.18, "emission_peak_if_radiative_eV": 3.8, "emission_width_at_300_K_eV": 0.71}}, "ground_state": {"method": "r²SCAN", "program": "our DFT code", "energy_above_hull_meV_per_atom": 0, "magnetic_order": "none"}, "notes_on_the_results": {"notes": ["Aligned by the mean electrostatic potential, HSE06's valence-band top lies 0.81 eV below r²SCAN's, and its conduction-band bottom 0.44 eV above r²SCAN's, whose gap is 5.15 eV with the supercell's settings. Unless it is said below, a deep level stays put while those edges move, so its depth changes by that edge's shift.", "At a charge of −1, it has 4 O at 1.63 Å, where As had 4 O at 1.68 Å. At a charge of 0, with one unpaired electron and 72% of the atoms' spin on two O, it has 4 O at 1.61 to 1.63 Å, where As had 4 O at 1.68 Å. At a charge of +1, with two unpaired electrons and 51% of the atoms' spin on three O, it has 4 O at 1.62 Å, where As had 4 O at 1.68 Å.", "At a charge of 0 the defect can capture an electron from the conduction-band bottom, which frees 4.94 eV. The atoms then move, by 3.0 amu^½ Å in mass-weighted distance, and give 1.14 eV to phonons, so the emission peaks at 3.80 eV. Of that relaxation, 0.38 eV is the correction for the cell's size, mostly for the ions' polarisation beyond it. The motion and its forces are only those within the cell. By the forces that set off that motion, the phonons' mean energy is 70 meV, and so the Huang–Rhys factor is 16. That makes the band 0.67 eV wide at half its height in the cold, and 0.71 eV at 300 K. The two states' parabolas cross 3.2 eV up, which is the classical barrier to capture without light. Any error in HSE06's gap passes into these energies. Stiff modes rule the phonons' mean energy, so the Huang–Rhys factor is a lower bound. The electron is taken from its band's edge, though by this method it first traps itself in this crystal, by 1.47 eV, which would lower the zero-phonon line by as much. In our tests in GaN, this method's emission peaks were 0.15 to 0.9 eV too low.", "At a charge of +1, but for the move of the valence-band top to HSE06's, holes are bound hardly more deeply than in the perfect crystal, if at all, and may lie on the host. So that charge isn't counted. Whether a charge more positive than 0 is stable isn't known, since that turns on an energy that this method can't give.", "These numbers aren't settled, and are only for information. With the Fermi level at the valence-band top, the formation energy came out at 1.64 eV at a charge of +1. Counted from the valence-band top, the runs put the level (+1/0) at 0.78 eV.", "O₂ is taken as no richer than at 1000 K and 1 bar, and all else is at 0 K. With the Fermi level less than 2.52 eV below the conduction-band bottom its energy is below zero, so it would form until it had pushed the Fermi level back."]}, "run_times": {"this_property": ["Our DFT code, r²SCAN single point (35 atoms, 16 k-points): 10 s on 4 vCPUs (AMD EPYC).", "Our DFT code, HSE06 single point with band energies (35 atoms, 16 k-points, bands at 2 k-points): 2.6 min on 16 vCPUs (AMD EPYC).", "Our DFT code, r²SCAN single point with band energies (35 atoms, 50 k-points, bands at 4 k-points): 12 s on 16 vCPUs (AMD EPYC).", "Our DFT code, r²SCAN DFPT Γ-point phonons, permittivity and Born charges with their ground state (35 atoms, 16 k-points, further k-points of its own for the field's response): 83 s on 16 vCPUs (AMD EPYC).", "pydefect, finite-size charge corrections, 11 runs: 3 to 4 s each on 4 vCPUs (AMD EPYC), summing to 34 s.", "Its runs, timed or not, include those on the perfect crystal, and any on an element, but not those behind its hull of competing phases."]}}